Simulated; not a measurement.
{"material": "rutile TiO₂ with 1 Al for Ti and 1 interstitial H in 8 formula units, in the lowest arrangement found, as a (110) film clamped to the lattice of RuO₂", "wanted": "its permittivity, soft modes and gap, as a capacitor's dielectric", "series": ["rutile TiO₂ with 1 Al for Ti in 8 formula units, made neutral, in the lowest arrangement found, as a (110) film clamped to the lattice of RuO₂: what makes it neutral changes", "rutile TiO₂ with 1 Al for Ti and 1 interstitial H in 8 formula units, in the lowest arrangement found, as a (hkl) film clamped to the lattice of RuO₂: the film's plane changes", "rutile TiO₂ with 1 Al for Ti and 1 interstitial H in 8 formula units, in the lowest arrangement found, as a (110) film clamped to the lattice of an electrode: the electrode changes"], "method": "Plane-wave PAW DFT in VASP 6.6.1 (a patched build, r10), at 0 K and without spin, in a neutral periodic cell, Ti₇AlHO₁₆. It has a cutoff of 600 eV, mostly the GW potentials, a correction for Pulay stress, and 16 k-points, moved a quarter of a step off Γ. The learned potential PET-MAD relaxed all 5 distinct arrangements of the added and missing atoms, and the film keeps the stress-free cell's. It then searched for distortions from 33 shaken starts, and PBEsol relaxed its lowest 2 minima and went on from the lowest. The arrangements had two searches, of which the second and longer favoured symmetric ones, and replaced the first only if PBEsol put it 3 meV per formula unit lower. Each functional relaxed the atoms and the lattice itself, and went on downhill wherever a vibration at Γ was unstable, alone or with a strain, whose stiffness was taken from the learned potential. So only distortions with this cell's period were tried. The film is a bulk cell with no surfaces, which can stretch and shear out of its plane. Its strain is counted from the stress-free cell's lattice in the same functional, with the shear that its dopants' order gives it, and is positive in tension. The electrode gives only its lattice, which is relaxed in that functional without spin. The misfit is between the two crystals' lattices, each averaged to its ideal phase's symmetry. Force constants are by central differences: along all 72 directions in PBEsol, and along the soft and polar ones (11 in r²SCAN+rVV10 and 11 in the LDA) in the others, with PBEsol's between the rest. Optical permittivities and Born charges are by perturbation theory, which VASP doesn't have for meta-GGAs. So each permittivity that is labelled r²SCAN+rVV10 has that functional's structure and forces, but PBEsol's optical part and Born charges on that structure. For fields of 1 MV/cm, the atoms are relaxed at fixed strain under the field's forces on their zero-field Born charges, with the symmetry that the field leaves. Gaps are on a finer mesh through Γ. A hybrid's is for the r²SCAN+rVV10 structure, as PBEsol's gap there plus the hybrid's change from it on a coarse mesh. The dielectric-dependent hybrid is PBE0 with its share of exact exchange set to 1 over PBEsol's mean optical permittivity there.", "definitions": "Permittivities are relative and at fixed strain, for one domain with classical ions at 0 K, and have no part from moving walls, hopping defects or carriers. a, b and c are the conventional axes of the ideal rutile structure, as this cell deforms them. Where it shears them, values along a, b and c are along the three perpendicular directions that lie nearest to them. A mean is a third of the trace. A numerical range is for every force constant being 0.1 eV/Å² stiffer or softer, and a permittivity is given as over a value where a direction that carries a dipole is too flat to resolve. The permittivity between two fields is the change in electric displacement over the change in field, each applied to the relaxed cell. An axis's soft mode is the lowest transverse vibration that gives at least a tenth of the ions' permittivity along it, or else the one that gives most. Where several give about a tenth, a slight change in the forces can change which that is. Even with no strain, a film's plane can split equal vibrations, and so their share. A negative frequency is an imaginary one. A polar distortion is one that allows a polarisation which the ions on their ideal sites wouldn't, and may be only a dopant's off-centring. Shifts are from the nearest ideal sites, less the anions' mean shift. Their polarisation has no part from the electrons, and includes that of the atoms that move around a dopant or vacancy, which isn't ferroelectricity. Space groups hold within 0.012 Å, and coordinations are Hoppe's effective ones. A cell's framework is the bonds of the cations on Ti's sites, up to 1.3 times each one's mean length. The cell counts as its phase while it keeps most of the ideal framework's bonds, gains few others, and keeps roughly its shape, so it may be tilted, distorted, or rebuilt around a dopant.", "known_errors": ["Against measurements, where the first method is judged by marks that were set beforehand. In these checks alone, a cell with any polar distortion counts as having a 1/ε of 0, since none of the measured crystals is ferroelectric.", "1/ε of rutile, anatase, SnO₂ and GeO₂ at room temperature, in r²SCAN+rVV10, PBEsol and the LDA: 7 values are off by a mean 27%, 31% and 21%, or with signs −23%, −31% and −19% (mark 20%). That misses.", "1/ε of rutile, titanates and BaZrO₃ under 50 K, in r²SCAN+rVV10, PBEsol and the LDA: 6 values are off by a mean 32%, 49% and 31%, or with signs −27%, −49% and −2.7% (mark 20%). That misses.", "1/ε between undoped oxides or their axes, in r²SCAN+rVV10, PBEsol and the LDA: 20 changes are off by 23%, 24% and 26% of their mean size (mark 50%); the sign is right in 20, 20 and 20 of 20 (mark 80%). That passes. Scored again afterwards, with each polar cell's own permittivity: 20 changes are off by 24%, 26% and 26% of their mean size; the sign is right in 20, 19 and 20 of 20.", "1/ε with doping or alloying, in rutile, perovskites and MgO, where Al in rutile has only a sign, in r²SCAN+rVV10, PBEsol and the LDA: 7 changes are off by 132%, 122% and 136% of their mean size (mark 50%); the sign is right in 8, 5 and 7 of 10 (mark 80%). That misses. Scored again afterwards, with each polar cell's own permittivity: 7 changes are off by 62%, 72% and 63% of their mean size; the sign is right in 8, 6 and 7 of 10.", "Anatase's soft mode under strain, with no measurement on strained rutile, in r²SCAN+rVV10, PBEsol and the LDA: 3 changes are off by 113%, 121% and 62% of their mean size (mark 50%); the sign is right in 3, 3 and 3 of 3 (mark 100%). That misses.", "SrTiO₃'s permittivity between ±1 MV/cm at room temperature, from a fit that is probably extrapolated, and which of two directions in rutile a field lowers more, in r²SCAN+rVV10, PBEsol and the LDA: 1 value is off by 39%, 54% and 17%, or with signs 39%, 54% and 17% (mark 30%); the sign is right in 1, 1 and 1 of 1 (mark 100%). That misses.", "Undoped oxides' soft modes at room temperature, in r²SCAN+rVV10, PBEsol and the LDA: 11 values are off by a mean 17%, 27% and 15%, or with signs −14%, −27% and −9% (mark 15%). That misses.", "Lattice constants from rutile to RuO₂, IrO₂ and SnO₂, in r²SCAN+rVV10, PBEsol and the LDA: 6 changes are off by 10%, 17% and 16% of their mean size (mark 20%); the sign is right in 6, 6 and 6 of 6 (mark 100%). That passes.", "Undoped oxides' lattice constants at room temperature, in r²SCAN+rVV10, PBEsol and the LDA: 12 values are off by a mean 0.2%, 0.3% and 1.2%, or with signs −0.2%, −0.3% and −1.2% (mark 0.5%). That passes.", "Undoped oxides' optical permittivity, which for the first method is PBEsol's on its structure, in r²SCAN+rVV10, PBEsol and the LDA: 7 values are off by a mean 15%, 16% and 15%, or with signs 15%, 16% and 15% (mark 10%). That misses.", "Undoped oxides' gaps, mostly optical ones, in HSE06, the dielectric-dependent hybrid, r²SCAN+rVV10, PBEsol and the LDA: 18 values are off by a mean 8%, 6%, 29%, 42% and 40%, or with signs −2.6%, 3.0%, −29%, −42% and −40% (mark 10%); 11 changes are off by 38%, 20%, 38%, 48% and 43% of their mean size (mark 50%); the sign is right in 10, 11, 10, 9 and 10 of 11 (mark 80%). That passes.", "Undoped rutile TiO₂ is much too soft here. Its permittivity in r²SCAN+rVV10 is about 270 along a and 440 along c, against a measured 90 and 167 at room temperature, and 115 and 251 at 4 K (Samara and Peercy). So it probably turns polar too readily with strain or dopants. In PBEsol even the stress-free crystal distorts, by its vibration at (½, ½, ¼), which the real one doesn't.", "A ferroelectric cell's permittivity is that of one frozen domain. So a dopant or strain that makes it more polar can lower it here, and yet raise it at room temperature, by bringing the Curie point nearer. No such permittivity has a check against measurements.", "A finer k-mesh moved a soft mode's force constant by up to 0.1 eV/Å² in rutile, anatase and SrTiO₃, which is about 3% of a permittivity of 100, and 30% of one of 1,000. Equivalent axes can differ by as much. Four cases were repeated whole on finer meshes, which moved their gaps by under 1%.", "In the first 63 repeats in Quantum ESPRESSO, with other potentials, PBEsol's 1/ε differed by a median 3%. Soft crystals differed more: KTaO₃'s permittivity was about 330 here and 2,500 there, and BaO's 109 and 75.", "A doped cell is one arrangement, and not an average over them. So the arrangement, and the cell's shape, can decide the sign of a change, and of a trend with the share.", "The learned potential slightly favours polar forms. Of the first 135 cells that were searched again from another seed, two ended lower, by 1 and 4 meV per formula unit. "], "doubts": ["Some of these results are doubtful; see the notes after them."], "static_permittivity_normal_to_the_film": {"r²SCAN+rVV10": 213, "PBEsol": 133, "LDA": 121}, "static_permittivity_along_a_b_c": {"r²SCAN+rVV10": [150, 128, 169], "PBEsol": [108, 86.9, 149], "LDA": [102, 83.8, 175]}, "mean_static_permittivity": {"r²SCAN+rVV10": 149, "PBEsol": 115, "LDA": 120}, "principal_static_permittivities": {"r²SCAN+rVV10": [56.5, 154, 238], "PBEsol": [54.5, 117, 172], "LDA": [56.9, 117, 187]}, "optical_permittivity_along_a_b_c": {"PBEsol on the r²SCAN+rVV10 structure": [6.69, 6.59, 7.23], "PBEsol": [6.62, 6.5, 7.14], "LDA": [6.75, 6.63, 7.32]}, "normal to the film": {"static_permittivity's_numerical_range": {"r²SCAN+rVV10": [175, 298], "PBEsol": [122, 149], "LDA": [113, 132]}, "permittivity_between_fields_of_±1_MV_per_cm": {"r²SCAN+rVV10": 151, "PBEsol": 156, "LDA": 134}, "polarisation_gained_in_each_field_uC_per_cm2": {"r²SCAN+rVV10": [11.04, 15.56], "PBEsol": [9.85, 17.54], "LDA": [9.05, 14.54]}, "energy_stored_in_each_field_J_per_cm3": {"r²SCAN+rVV10": [4.93, 5.7], "PBEsol": [4.72, 7.75], "LDA": [4.33, 7.3]}}, "soft_mode_along_a_b_c_per_cm": {"r²SCAN+rVV10": [40, 40, 40], "PBEsol": [54, 54, 54], "LDA": [58, 58, 58]}, "its_share_of_the_ions'_permittivity": {"r²SCAN+rVV10": [0.44, 0.41, 0.17], "PBEsol": [0.21, 0.16, 0.26], "LDA": [0.15, 0.12, 0.2]}, "the_cell's_lowest_and_highest_optical_vibration_per_cm": {"PBEsol": [54, 3175]}, "gap_eV": {"r²SCAN+rVV10": 2.56, "PBEsol": 2.22, "LDA": 2.2, "HSE06": 3.75, "dielectric-dependent hybrid": 3.52}, "dielectric-dependent_hybrid's_share_of_exact_exchange": 0.146, "space_group": {"r²SCAN+rVV10": "P1, whose arrangement is itself polar", "PBEsol": "P1, whose arrangement is itself polar", "LDA": "P1, whose arrangement is itself polar"}, "a_b_c_A": {"r²SCAN+rVV10": [4.53, 4.444, 3.106], "PBEsol": [4.541, 4.444, 3.094], "LDA": [4.505, 4.396, 3.077]}, "angles_deg": {"r²SCAN+rVV10": [89.9, 90.0, 88.7], "PBEsol": [89.9, 90.0, 88.5], "LDA": [89.9, 90.0, 88.8]}, "volume_per_formula_unit_A3": {"r²SCAN+rVV10": 31.26, "PBEsol": 31.2, "LDA": 30.46}, "mean_polar_shift_of_Ti_along_a_b_c_A": {"r²SCAN+rVV10": [0.019, -0.021, -0.127], "PBEsol": [0.024, -0.016, -0.141], "LDA": [0.025, -0.02, -0.116]}, "polarisation_of_the_ions'_shifts_by_formal_charges_uC_per_cm2": {"r²SCAN+rVV10": 23.0, "PBEsol": 25.7, "LDA": 21.6}, "as_a_film": {"normal_along_a_b_c": [0.7, 0.71, 0.0], "electrode's_a_c_A": {"r²SCAN+rVV10": [4.466, 3.106], "PBEsol": [4.466, 3.094], "LDA": [4.43, 3.077]}, "strain_of_a_c_that_sets_the_plane_percent": {"r²SCAN+rVV10": [-2.46, 5.56], "PBEsol": [-2.63, 5.41], "LDA": [-2.4, 5.62]}, "mean_stress_in_the_plane_GPa": {"r²SCAN+rVV10": 5.4, "PBEsol": 4.0, "LDA": 5.8}, "energy_over_the_stress-free_cell_meV_per_formula_unit": {"r²SCAN+rVV10": 96.3, "PBEsol": 85.5, "LDA": 95.6}}, "what_explains_them_in_r²SCAN+rVV10": {"by_element": {"Al": {"mean_bond_A": 1.928, "shortest_bond_A": 1.881, "coordination": 5.9, "largest_shift_A": 0.02, "mean_PBEsol_born_charge_along_a_b_c_e": [3.57, 3.64, 3.82]}, "Ti": {"mean_bond_A": 1.943, "shortest_bond_A": 1.815, "coordination": 5.4, "largest_shift_A": 0.25, "mean_PBEsol_born_charge_along_a_b_c_e": [6.02, 5.87, 6.55]}, "O": {"largest_shift_A": 0.21, "mean_PBEsol_born_charge_along_a_b_c_e": [-2.89, -2.84, -3.13]}, "H": {"mean_bond_A": 0.981, "shortest_bond_A": 0.981, "coordination": 1.0, "largest_shift_A": 0.23, "mean_PBEsol_born_charge_along_a_b_c_e": [0.59, 0.72, 0.46]}}, "framework's_bonds": {"ideal": 48, "lost": 0, "new": 0}, "valence_edge": {"over_the_mean_potential_at_the_oxygen_cores_eV": 122.65, "elements'_shares": {"O": 0.99}}, "conduction_edge": {"over_the_mean_potential_at_the_oxygen_cores_eV": 125.2, "elements'_shares": {"Ti": 0.94, "O": 0.06}}}, "changes": {"from": "rutile TiO₂ with 1 Al for Ti and 1 interstitial H in 8 formula units, in the lowest arrangement found, as a (110) film at 0% biaxial strain", "1000 over the static permittivity normal to the film": {"r²SCAN+rVV10": -6.3, "PBEsol": -2.9, "LDA": 1.8, "methods_agree_on_the_sign": "no"}, "1000 over the mean static permittivity": {"r²SCAN+rVV10": -3.6, "PBEsol": 0.4, "LDA": -0.1, "methods_agree_on_the_sign": "no"}, "the permittivity between fields of ±1 MV/cm normal to the film": {"r²SCAN+rVV10": 14.0, "PBEsol": 5.0, "LDA": 17.0, "methods_agree_on_the_sign": "yes"}, "the gap, in eV": {"r²SCAN+rVV10": 0.05, "PBEsol": 0.07, "LDA": 0.05, "HSE06": 0.03, "dielectric-dependent hybrid": 0.03, "methods_agree_on_the_sign": "yes"}}, "r²SCAN+rVV10_structure": {"cell_A": [[4.567, 4.509, 0.006], [4.492, -4.379, -0.004], [-4.531, -0.073, -6.213]], "fractional_positions": {"Al": "0.3709 0.8724 0.7458", "Ti": "0.1428 0.6501 0.2741; 0.8779 0.3962 0.7705; 0.2476 0.2675 0.5164; 0.6255 0.1306 0.2749; 0.0346 0.0245 0.0090; 0.7582 0.7632 0.5085; 0.4920 0.4779 0.0017", "O": "0.3813 0.1739 0.7498; 0.3583 0.5702 0.7411; 0.0561 0.7627 0.5012; 0.4468 0.7488 0.5029; 0.1174 0.3243 0.2466; 0.1297 0.9280 0.2388; 0.1917 0.4908 0.9982; 0.8676 0.0724 0.7474; 0.8837 0.6767 0.7412; 0.5511 0.2554 0.4997; 0.9408 0.2367 0.4925; 0.6309 0.4210 0.2427; 0.3074 0.0047 0.9903; 0.6923 0.9608 0.9822; 0.6131 0.8153 0.2445; 0.7942 0.5176 0.9934", "H": "0.7163 0.8081 0.9869"}}, "notes_on_the_results": {"doubts": ["In r²SCAN+rVV10 a vibration that carries a dipole is so soft that the static permittivity normal to the film is uncertain by more than 20%.", "In PBEsol a field of 1 MV/cm seems to switch the cell to another polarisation or form, which may even lie slightly lower, so the permittivity between the fields includes that jump, and may not be reversible.", "In r²SCAN+rVV10, PBEsol and the LDA the cell is polar, so its permittivity may be a frozen ferroelectric's, and far from that at room temperature."]}, "run_times": ["a search with the learned potential PET-MAD, 3 runs (12 to 25 atoms): 31 to 141 s each on 16 vCPUs (AMD EPYC).", "a search with the learned potential PET-MAD (25 atoms): 141 s on 32 vCPUs (AMD EPYC).", "PBEsol relaxation in VASP, 10 runs (12 to 25 atoms): 234 to 875 s each on 16 vCPUs (AMD EPYC, Intel Xeon).", "PBEsol forces on displaced atoms in VASP, 24 runs (25 atoms): 734 to 1,648 s each on 16 vCPUs (AMD EPYC).", "r²SCAN+rVV10 relaxation in VASP, 3 runs (12 to 25 atoms): 916 to 1,135 s each on 16 vCPUs (AMD EPYC, Intel Xeon).", "PBEsol permittivity and Born charges by perturbation theory in VASP, 3 runs (25 atoms): 627 to 1,355 s each on 16 vCPUs (AMD EPYC, Intel Xeon).", "r²SCAN+rVV10 forces on displaced atoms in VASP, 15 runs (25 atoms): 366 to 1,060 s each on 16 vCPUs (AMD EPYC, Intel Xeon).", "r²SCAN+rVV10 relaxation under constant forces in VASP, 5 runs (25 atoms): 774 to 1,593 s each on 16 vCPUs (AMD EPYC, Intel Xeon).", "r²SCAN+rVV10 levels on a fine mesh in VASP (25 atoms): 539 s on 16 vCPUs (AMD EPYC).", "PBEsol relaxation under constant forces in VASP, 2 runs (25 atoms): 270 to 507 s each on 16 vCPUs (Intel Xeon).", "PBEsol levels on a fine mesh in VASP, 3 runs (25 atoms): 139 to 328 s each on 16 vCPUs (AMD EPYC, Intel Xeon).", "LDA relaxation in VASP, 3 runs (12 to 25 atoms): 195 to 602 s each on 16 vCPUs (AMD EPYC, Intel Xeon).", "LDA forces on displaced atoms in VASP, 7 runs (25 atoms): 133 to 850 s each on 16 vCPUs (AMD EPYC, Intel Xeon).", "LDA permittivity and Born charges by perturbation theory in VASP (25 atoms): 966 s on 16 vCPUs (AMD EPYC).", "LDA relaxation under constant forces in VASP, 2 runs (25 atoms): 369 to 465 s each on 16 vCPUs (AMD EPYC, Intel Xeon).", "LDA levels on a fine mesh in VASP (25 atoms): 289 s on 16 vCPUs (AMD EPYC).", "HSE06 single point in VASP, 2 runs (25 atoms): 452 to 491 s each on 32 vCPUs (AMD EPYC, Intel Xeon).", "dielectric-dependent hybrid single point in VASP (25 atoms): 393 s on 32 vCPUs (AMD EPYC)."]}